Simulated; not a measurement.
{"formula": "Ca(PF6)2", "space_group": "P-4m2", "property": "Bader charges", "method": {"name": "r²SCAN+rVV10, with Bader's analysis of the density", "program": "our DFT code", "known_error": "In our tests on over 100 crystals, our DFT code's and VASP's mean charges of an element differed by 0.01 e in the median, and by about 0.3 e at most, in perchlorates, where our DFT code's match a calculation with all the electrons."}, "notes": ["A Bader charge is not an oxidation state: in a salt it's usually smaller, and in an alloy it also counts how the atoms share the space.", "Our own script averages the atoms' charges, and gives any maximum of the density on a bond between two like atoms of a non-metal or metalloid to those atoms.", "The remaining notes are on the crystal's structure and ground state.", "The gap of a halide in r²SCAN+rVV10 is typically 25 to 35% too narrow, by our tests."], "values": {"mean_charges_e": {"Ca": 1.75, "P": 3.99, "F": -0.81}, "mean_basin_volumes_Å3": {"Ca": 11.5, "P": 2.1, "F": 13.7}}, "structure": {"cell": {"a": 5.118, "c": 7.269}, "sites": [["Ca", "1a", 0, 0, 0], ["P", "2g", 0, 0.5, 0.2537], ["F", "2g", 0, 0.5, 0.0209], ["F", "2g", 0, 0.5, 0.4673], ["F", "8l", 0.2203, 0.2743, 0.2398]], "relaxed_in": "r²SCAN+rVV10", "starting_structure": "a calculated one, made by putting other elements into a structure from the Materials Project or the Crystallography Open Database and relaxing it with the learned potential PET-OMat"}, "ground_state": {"method": "r²SCAN+rVV10", "program": "our DFT code", "energy_above_hull_meV_per_atom": 21, "magnetic_order": "none"}, "notes_on_the_results": {"notes": ["The basins leave out 5% of the cell, where the density is under 0.001 electrons per bohr³."]}, "run_times": {"this_property": ["Our DFT code, r²SCAN+rVV10 single point with Bader charges (15 atoms, 192 k-points): 37 s on 4 vCPUs (Intel Xeon)."]}}